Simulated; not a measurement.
{"step": "Al(CH3CH(CH2)CH3)(dmap)* → Al(CH3CH(CH2)CH3)* + dmap*", "abbreviations": {"CH3CH(CH2)CH3": "isobutyl, C4H9", "dmap": "1-dimethylamino-2-propoxide, C5H12NO"}, "face": "NiAl(100)", "about": "Part of a network of reactions for the thermal atomic layer deposition of NiAl on itself. The slab was cut from the crystal at rev-vdW-DF2's lattice (a = 2.881 Å), and is 8.6 Å thick, with its lowest 57% of atoms held and Al outermost. In rev-vdW-DF2 its surface energy is 26% above that of the lowest face that was tried, (110), at chemical potentials midway between those of the film's equilibria with its two neighbouring solids. In rev-vdW-DF2's tests of this slab with Cl, CO and an adatom, a finer k-mesh than the energies' moved an energy of adsorption by up to 0.02 eV (1.4%), a wider cell (where the site was the same) by 0.007 eV (0.4%), and more held layers by 0.03 eV (1.9%), where the percentages are of those energies' mean size.", "method": "Plane-wave PAW DFT in our DFT code. rev-vdW-DF2 made the structures and vibrations, from starts that learned potentials proposed, and r²SCAN+rVV10, optB88-vdW and RPBE are single points on those structures. optB88-vdW is close kin to rev-vdW-DF2, so their agreement shows little, and RPBE has no dispersion, so it binds large fragments too weakly. A star marks what is adsorbed. Each fragment is alone in its cell on a clean face, where a film that grows is crowded and rough. Energies are electronic, with no zero-point energy unless they say so. The slab is Al72Ni54, with its lowest 72 atoms held, in a cell of 1.49 nm² by 27.5 Å, with a dipole correction. Its k-mesh is 2×2 shifted for structures and 3×3 shifted for energies, which are extrapolated from a Gaussian smearing of 0.2 eV. Each energy had a search for lower electronic states. rev-vdW-DF2's also tested for a magnet, and the other methods have spin only where it found one. Wavenumbers are with the slab held still, so by the reduced mass the stretch of a bond to one of its atoms is too low, by up to about half where that atom is much the lighter. Reactants and products are each at their lowest found, and apart, from runs that aren't among those timed here. Atoms count as bonded within 1.22 times the sum of their covalent radii plus 0.1 Å, and hollows of different stacking aren't told apart.", "search": "The learned potential PET-MAD began 32 scans, and refined the lowest. Another learned potential climbed from 32 copies of the lowest tops. DFT tried 2 of the lowest paths, and a lower one may exist. Moves between sites and conformers are taken to be faster than the step. One calculator jumped between all these structures, which is the likely cause of any warning on its trajectory's energy.", "known_errors": ["Against 15 barriers of small molecules on Ru, Rh, Ir and NiAl, derived from measurements (three are those of functionals that match molecular beams, one of them RPBE), the mean absolute error was 0.41 eV (46% of the mean size) in rev-vdW-DF2, 0.50 (55%) in r²SCAN+rVV10, 0.35 (39%) in optB88-vdW and 0.16 (18%) in RPBE. On average rev-vdW-DF2 put the 7 from the gas 0.56 eV (77%) too low, the 5 splittings on the surface 0.29 eV (31%) too low and the 3 recombinations 0.28 eV (22%) too high. In rev-vdW-DF2, 29 differences between them of over 0.2 eV (0.87 on average) were 58% off, and 86% had the right sign. So rev-vdW-DF2 missed our pass mark (0.2 eV and 25%, with differences under 50% off and 85% right in sign). RPBE met it. Trends between faces are barely tested. No measured case had a halogen, a precursor or a large ligand, or was on Mo or a silicide.", "In all 26 whole reactions that were checked against tabulated enthalpies (of metal halides, carbonyls and RuO₄), all four methods put the way from the gaseous precursor to the film too far uphill, by a mean 1.6 to 1.9 eV a molecule (47% to 57% of the mean size). Their spread doesn't show this error, and how it's shared among the steps is unknown.", "A random 162 steps were searched again on PET-MAD alone, about three times as hard and from another seed. In rev-vdW-DF2 its top was over 0.1 eV lower (about 14% of a typical barrier) in 24, and that much higher in 11. Only 10 of the lower ones were converged saddles that lead to the products, and those were at most 0.5 eV lower.", "As a test of the program alone, VASP made r²SCAN+rVV10 single points on the same structures for 1099 steps of smaller fragments without spin. Its barriers differed from our DFT code's by a mean 0.004 eV (0.6% of their mean size), and by at most 0.03."], "outcome": "The top is a saddle that was converged on DFT's forces, with a negative curvature along its mode. DFT relaxations from its two sides gave the structures before and after it. Those could stop at 0.05 eV/Å, so either may be a shelf and no true minimum. It's the highest point of a path of several stages, not all of which DFT followed.", "top_above_the_reactants_eV": {"r²SCAN+rVV10": 0.93, "optB88-vdW": 0.75, "RPBE": 0.59}, "reaction_energy_eV": {"rev-vdW-DF2": -0.31, "r²SCAN+rVV10": -0.27, "optB88-vdW": -0.3, "RPBE": -0.54, "range": "0.27 eV, 76% of their mean size (0.04 eV without RPBE)", "signs": "agree"}, "rates": {"about": "By transition-state theory, at kT/h over the highest in free energy of the top and the two sides, with no tunnelling, diffusion or count of equivalent paths. Where two fragments meet, a constant is per site, and is to be multiplied by both coverages. The adsorbate's atoms vibrate harmonically on a rigid slab, with imaginary modes and those under 50 cm⁻¹ raised to that, which understates the entropy of what is loosely bound.", "°C": [200, 300, 400], "forward": {"rev-vdW-DF2_zero_point_change_to_the_top_eV": -0.03, "rev-vdW-DF2_prefactor_over_the_top_at_300_°C_per_s": "7.5e+12", "log10_rate_constant_per_s": {"rev-vdW-DF2": [4.9, 6.3, 7.3], "r²SCAN+rVV10": [3.2, 4.9, 6.1], "optB88-vdW": [5.1, 6.5, 7.5], "RPBE": [6.8, 7.9, 8.7], "range": [3.6, 3.0, 2.6], "range_without_RPBE": [1.9, 1.6, 1.4]}}, "backward": {"rev-vdW-DF2_zero_point_change_to_the_top_eV": -0.02, "rev-vdW-DF2_prefactor_over_the_top_at_300_°C_per_s": "5.6e+12", "log10_rate_constant_per_s": {"rev-vdW-DF2": [1.4, 3.4, 4.8], "r²SCAN+rVV10": [0.0, 2.3, 3.8], "optB88-vdW": [1.7, 3.7, 5.0], "RPBE": [0.8, 2.9, 4.4], "range": [1.7, 1.4, 1.2], "range_without_RPBE": [1.7, 1.4, 1.2]}}}, "in_rev-vdW-DF2": {"apart": {"Al(CH3CH(CH2)CH3)(dmap)*": "Al to 4 Al; O to 1 Al; N to 1 Al", "Al(CH3CH(CH2)CH3)*": "Al to 4 Al", "dmap*": "O to 2 Al; N to 1 Al"}, "along_the_path": {"before": {"eV_against_the_top_on_the_structures_mesh": -0.28, "parting_Al1–O21_Å": 1.93, "bonded": "Al to 3 Al; O to 1 Al"}, "top": {"eV_against_the_top_on_the_structures_mesh": 0.0, "parting_Al1–O21_Å": 2.6, "bonded": "Al to 2 Al; O to 1 Al; N to 1 Al"}, "after": {"eV_against_the_top_on_the_structures_mesh": -0.91, "parting_Al1–O21_Å": 4.51, "bonded": "Al to 4 Al; O to 1 Al; N to 1 Al"}}, "at_the_top": {"bonds_to_the_slab_Å": {"Al1–Al(s)": [2.49, 2.61], "O21–Al(s)": [1.81], "N25–Al(s)": [2.36]}, "own_bonds_Å": {"Al1–C2": 2.0, "C2–C5": 1.54, "C5–C7": 1.53, "C5–C11": 1.53, "C15–C19": 1.52, "C19–O21": 1.42, "C19–C22": 1.52, "C22–N25": 1.5, "N25–C26": 1.48, "N25–C30": 1.49}, "bader_charge_e": "not given, as its basins were doubtful", "work_function_eV": {"clean": 4.24, "with_it": 3.52}, "largest_move_of_a_slab_atom_Å": 0.24, "wavenumbers_cm-1": "119i 20 41 57 63 71 86 101 115 141 151 160 170 207 210 222 243 247 272 273 290 311 325 354 373 414 418 440 486 519 574 622 642 797 819 871 898 899 927 935 937 975 985 987 1036 1051 1070 1077 1110 1138 1148 1150 1165 1181 1205 1265 1286 1304 1307 1319 1342 1351 1361 1362 1375 1387 1402 1415 1418 1430 1431 1433 1436 1438 1441 1444 1447 1452 2813 2867 2892 2895 2898 2906 2909 2921 2937 2940 2959 2965 2966 2979 2982 2987 2994 2997 3008 3010 3016", "structure_Å": "Al1 0.00 0.00 2.07; C2 0.50 -0.31 3.98; H3 1.45 0.24 4.12; H4 -0.22 0.13 4.70; C5 0.70 -1.80 4.30; H6 1.33 -2.25 3.51; C7 -0.63 -2.56 4.31; H8 -1.30 -2.15 5.09; H9 -0.48 -3.63 4.52; H10 -1.14 -2.48 3.34; C11 1.44 -1.99 5.63; H12 0.85 -1.56 6.46; H13 2.41 -1.48 5.62; H14 1.61 -3.05 5.86; C15 -1.28 3.42 3.97; H16 -1.93 3.80 4.78; H17 -0.53 2.74 4.41; H18 -0.74 4.27 3.53; C19 -2.08 2.71 2.90; H20 -2.85 3.41 2.50; O21 -1.23 2.28 1.84; C22 -2.77 1.46 3.44; H23 -2.00 0.68 3.57; H24 -3.22 1.65 4.43; N25 -3.84 0.89 2.56; C26 -5.08 1.65 2.83; H27 -5.34 1.58 3.91; H28 -5.91 1.24 2.24; H29 -4.95 2.71 2.57; C30 -4.06 -0.50 3.00; H31 -4.24 -0.53 4.09; H32 -4.95 -0.92 2.50; H33 -3.19 -1.12 2.75; Al(s) -1.31 -1.13 0.12; Al(s) 0.82 0.90 -0.11; Al(s) -1.26 2.85 0.13; Al(s) -3.41 0.85 0.23"}}, "notes": ["Whatever has over nine atoms other than H is in a wider cell than the rest. Each energy is taken against its own cell's clean slab."], "run_times": ["a search for a fragment's poses with the learned potential PET-MAD (159 atoms): 1,418 s on 16 vCPUs (AMD EPYC).", "a search for a step's saddles with the learned potential PET-MAD (159 atoms): 3,575 s on 16 vCPUs (Intel Xeon).", "rev-vdW-DF2 search for a saddle and its ends in our DFT code, with the learned potential PET-MAD choosing the steps, 2 runs (159 atoms): 193 to 2,369 s each on 16 vCPUs (AMD EPYC, Intel Xeon).", "rev-vdW-DF2 relaxation of a slab in our DFT code (126 atoms): 69 s on 16 vCPUs (Intel Xeon).", "rev-vdW-DF2 single point on a slab in our DFT code, with a search for lower electronic states, 3 runs (126 to 159 atoms): 41 to 721 s each on 16 vCPUs (AMD EPYC).", "r²SCAN+rVV10 single point on a slab in our DFT code, with a search for lower electronic states, 2 runs (126 to 159 atoms): 308 to 311 s each on 16 vCPUs (AMD EPYC, Intel Xeon).", "optB88-vdW single point on a slab in our DFT code, with a search for lower electronic states, 2 runs (126 to 159 atoms): 259 to 327 s each on 16 vCPUs (Intel Xeon).", "RPBE single point on a slab in our DFT code, with a search for lower electronic states, 2 runs (126 to 159 atoms): 73 to 196 s each on 16 vCPUs (AMD EPYC, Intel Xeon).", "searches for saddles and their ends with a learned potential, and not DFT (159 atoms): 13 s on one shared H100.", "rev-vdW-DF2 force constants of an adsorbate by finite differences in our DFT code, 6 runs (159 atoms): 882 to 3,687 s each on 16 vCPUs (AMD EPYC, Intel Xeon)."]}